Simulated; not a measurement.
{"formula": "Sc3Rh2Au", "space_group": "P4/mmm", "property": "electric field gradients and quadrupole couplings", "method": {"name": "r²SCAN", "program": "dft", "known_error": "In our tests on 74 crystals, 83 quadrupole couplings of various elements lay typically 10% from the measured ones, and within 25% four times in five, though small ones can be far off."}, "notes": ["Spin–orbit coupling is left out, which can move the gradients at and beside Au. In our tests it moved some heavy elements' by next to nothing, and Bi's in Bi₂Se₃ by over half."], "caution": "Some of these results are doubtful; see the notes after them.", "structure": {"cell": {"a": 3.208, "c": 10.21}, "sites": [["Sc", "1a", 0, 0, 0], ["Sc", "2g", 0, 0, 0.3187], ["Rh", "2h", 0.5, 0.5, 0.1611], ["Au", "1d", 0.5, 0.5, 0.5]], "relaxed_in": "r²SCAN", "starting_structure": "a calculated one from the Alexandria database"}, "values": {"sites": null}, "ground_state": {"method": "r²SCAN", "program": "dft", "energy_above_hull_meV_per_atom": 20, "magnetic_order": "none"}, "notes_on_the_results": {"notes": ["The gradients are for atoms at rest. Vzz is the tensor's principal value of largest size, in 10²¹ V/m², and η its asymmetry. C_Q is the size of eQVzz/h, for ¹⁹⁷Au, which has spin 3/2 and Q = +547 mb (Stone, IAEA, INDC(NDS)-0833, 2021). A site's number counts its element's sites in the structure's order. None is given as a value, since a gradient at Au didn't settle.", "The gradient at Au didn't settle, since its Vzz of about −0.18 changes by 0.47 on a coarser mesh of k-points.", "Vzz at other sites: Sc1 −1.01, Sc2 −0.63, Rh +1.13.", "At another element's site that isn't called unsure, a coarser mesh of k-points may change the gradient by up to a quarter, or by 0.04 × 10²¹ V/m² where it is small."]}, "run_times": {"this_property": ["r²SCAN single point with electric field gradients (6 atoms, 3,888 k-points, 800 eV cutoff): 27 s on 16 vCPUs (AMD EPYC).", "r²SCAN single point with electric field gradients (6 atoms, 1,800 k-points, 800 eV cutoff): 47 s on 4 vCPUs (AMD EPYC).", "Together these used 10 vCPU-minutes."]}}